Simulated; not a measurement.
{"material": "amorphous Ge₄₇Te₅₃", "nominal_atomic_percent": {"Ge": 47.0, "Te": 53.0}, "how_its_cells_were_made": "A learned potential (a NEP) cooled 6 melts of about 100 atoms (starting temperature 1200 K) at 0.7 to 2.1 K/ps, under 0.3 GPa, and another, PET-MAD, annealed them. VASP, in r²SCAN+rVV10 without spin, then relaxed each glass's atoms and volume at 0 K. The melts were cooled under a load, which was chosen to bring six trial glasses near their measured densities. So fast a quench leaves more disorder than a real glass has, and the composition may really crystallise or unmix.", "cell": "Number 4 of 6. One cell's values scatter about the glass's.", "atoms_in_the_cell": {"Ge": 47, "Te": 53}, "structure": {"method": "A learned potential's quench, last relaxed in r²SCAN+rVV10 by our DFT code.", "cubic_cell_side_angstrom": 14.456, "positions_angstrom": {"Ge": [[4.91, 12.11, 3.93], [3.26, 11.82, 0.68], [0.13, 10.48, 1.96], [6.42, 2.09, 11.44], [9.24, 9.81, 9.6], [12.21, 7.35, 12.2], [5.88, 11.3, 14.36], [0.91, 9.82, 12.78], [13.15, 11.89, 3.61], [12.68, 3.36, 4.7], [11.83, 2.1, 8.21], [6.07, 9.08, 10.44], [0.49, 11.63, 5.51], [7.43, 1.1, 13.96], [4.79, 6.61, 7.3], [0.3, 4.49, 3.82], [7.18, 5.94, 8.57], [3.29, 10.05, 7.93], [2.89, 4.8, 0.93], [7.49, 12.9, 11.01], [5.19, 14.28, 7.88], [11.45, 12.37, 7.57], [13.54, 0.19, 10.84], [3.65, 11.89, 11.36], [8.77, 9.41, 5.84], [1.37, 13.46, 11.55], [11.39, 7.3, 4.03], [4.71, 5.73, 12.28], [9.78, 6.53, 0.41], [10.01, 5.74, 6.06], [2.11, 7.96, 5.01], [2.59, 4.0, 4.8], [10.43, 2.04, 12.2], [1.19, 4.17, 12.29], [3.87, 1.91, 11.13], [13.34, 0.89, 5.37], [12.39, 8.33, 7.62], [2.55, 0.41, 4.42], [13.14, 8.66, 0.8], [11.55, 2.66, 1.3], [6.14, 4.91, 5.26], [9.03, 11.96, 1.41], [6.15, 8.58, 2.66], [13.14, 4.18, 11.54], [4.93, 1.48, 4.9], [10.6, 0.49, 2.43], [6.43, 5.3, 1.7]], "Te": [[0.65, 9.32, 6.91], [7.72, 6.73, 3.98], [7.84, 10.69, 3.48], [12.88, 6.09, 14.41], [10.77, 14.4, 5.01], [7.02, 7.57, 0.25], [7.99, 14.34, 2.03], [8.02, 3.94, 7.0], [7.38, 0.66, 9.37], [14.17, 2.53, 9.58], [9.73, 7.24, 8.47], [4.03, 6.14, 2.85], [0.89, 3.21, 1.59], [2.22, 5.8, 6.76], [9.41, 3.37, 14.27], [5.58, 13.6, 12.91], [14.11, 7.07, 3.53], [6.57, 2.89, 3.42], [1.36, 1.99, 6.37], [2.69, 0.16, 9.52], [9.35, 14.13, 12.69], [0.62, 12.14, 14.33], [3.11, 4.36, 10.41], [10.62, 4.25, 3.29], [3.76, 7.85, 9.55], [10.37, 3.49, 10.01], [11.16, 14.08, 9.71], [12.0, 10.36, 9.35], [4.84, 8.88, 5.9], [4.58, 9.62, 12.69], [11.52, 12.7, 1.19], [2.65, 9.86, 2.42], [10.7, 8.83, 1.82], [6.54, 13.86, 5.41], [8.42, 11.4, 7.6], [13.78, 6.61, 10.28], [9.65, 7.17, 12.22], [12.62, 9.89, 12.89], [7.05, 4.67, 10.99], [12.82, 1.4, 13.12], [5.0, 3.73, 14.17], [2.97, 12.66, 5.92], [3.94, 14.0, 2.07], [0.04, 14.31, 3.18], [8.47, 10.78, 13.58], [12.46, 4.75, 6.93], [14.03, 13.3, 7.39], [1.16, 10.99, 10.32], [5.36, 11.5, 9.27], [2.0, 6.43, 13.59], [2.2, 1.77, 13.17], [11.48, 9.78, 5.43], [4.56, 2.52, 7.3]]}}, "density": {"method": "The volume that VASP's r²SCAN+rVV10 gave after the learned potential's quench.", "known_error": "It was about 4% under the measured density in 32 chalcogenide glasses and films.", "g_per_cm3": 5.59}, "thermal_conductivity": {"method": "Calculated by the harmonic theory of Allen and Feldman, in r²SCAN+rVV10 without spin, by our plane-wave PAW DFT code. That relaxed the cell's atoms again at its volume, to 0.003 eV/Å, and found its force constants by perturbation theory, at 300 eV and Γ. They were interpolated to 4×4×4 wavevectors. The long-ranged forces of the Born charges are left out in this cell, where the filled and empty levels at that k-point, which may be a defect's, lie within 0.5 eV, and the levels there are smeared by 0.05 eV. A mode's diffusivity sums its couplings to the others by the heat flux, and we gave that sum's delta function a Gaussian's standard deviation of 0.32 meV, which is four spacings of the lower half of the modes. The modes have Bose–Einstein statistics, and the structure is frozen at every temperature. Anharmonicity, the long free paths of sound waves, any electrons' heat and a film's interfaces are left out.", "known_error": "It usually reads low, and it failed its check on changes. For about 35 chalcogenide glasses and films at room temperature, it gave a median of about 0.75 of the measured value, and 0.6 to 1.15 for eight in ten. Most bulk selenides read about 0.7, as did Ge₂Sb₂Te₅, the best-measured film, while one laboratory's films and two Te-rich glasses mostly read high. It followed the changes among bulk Ge–Ga–Se glasses, but among like tellurides it did worse than assuming none. Other temperatures are unchecked, and many such glasses soften or crystallise below 600 K.", "at_300_k_w_per_m_k": 0.176, "along_x_y_and_z_at_300_k_w_per_m_k": [0.191, 0.166, 0.171], "by_temperature_w_per_m_k": {"100 K": 0.162, "150 K": 0.171, "200 K": 0.174, "250 K": 0.175, "300 K": 0.176, "400 K": 0.177, "500 K": 0.177, "600 K": 0.178}}, "notes_on_the_results": {"remarks": ["3 of the 6 melts showed Bragg peaks at first, and ended amorphous only when cooled again, faster."]}, "run_times": ["r²SCAN+rVV10 relaxation, perturbation theory and Allen–Feldman sums in our DFT code (100 atoms): 996 s on 16 vCPUs (AMD EPYC)."]}